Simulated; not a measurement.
{"formula": "AsP5", "space_group": "Cm", "property": "effective masses", "method": {"name": "r²SCAN+rVV10 without spin–orbit coupling or phonons, as the bare bands' conductivity masses, averaged over each edge's carriers at 300 K", "program": "The DFT code and BoltzTraP2 26.3.1"}, "notes": ["A carrier's mass is the harmonic mean over directions.", "The distance to the next band is the least at one k-point, among the states within 0.1 eV of the edge.", "Coordinates of k are in the reciprocal axes of the conventional cell."], "caution": "Some of these results are doubtful; see the notes after them.", "structure": {"cell": {"a": 10.765, "b": 3.351, "c": 8.118, "beta": 121.87}, "sites": [["As", "2a", 0, 0, 0], ["P", "2a", 0.0369, 0, 0.4886], ["P", "2a", 0.2589, 0, 0.1387], ["P", "2a", 0.4263, 0, 0.7675], ["P", "2a", 0.6025, 0, 0.701], ["P", "2a", 0.7919, 0, 0.3449]], "relaxed_in": "r²SCAN+rVV10", "starting_structure": "a calculated one from the Alexandria database"}, "values": {"electron_mass_mₑ": 0.38, "electron_masses_by_direction_mₑ": {"at 16° from [101]": 0.28, "along b": 0.34, "at 3° from [10−1]": 0.71}, "electron_mass_within_layers_mₑ": 0.32, "electron_density_of_states_mass_mₑ": 0.58, "effective_density_of_conduction_states_at_300_K_per_cm3": 1.1e+19, "conduction_bottom_at": "zone-boundary point k = (1, 0, −0.5)", "distance_to_the_next_conduction_band_eV": 0.73, "hole_mass_mₑ": 0.41, "hole_masses_by_direction_mₑ": {"at 6° from the normal to the ab plane": 0.22, "at 6° from a": 0.5, "along b": 1.6}, "hole_mass_within_layers_mₑ": 0.39, "hole_density_of_states_mass_mₑ": 0.69, "effective_density_of_valence_states_at_300_K_per_cm3": 1.4e+19, "valence_top_at": "zone-boundary point k = (1, 0, −0.5)", "distance_to_the_next_valence_band_eV": 0.82}, "ground_state": {"method": "r²SCAN+rVV10", "program": "dft", "energy_above_hull_meV_per_atom": 30, "magnetic_order": "none"}, "notes_on_the_results": {"notes": ["The gap of these bands, 0.39 eV, is well under HSE06's with spin–orbit coupling, 0.77, so a light band's mass is probably too light.", "The remaining notes are on the crystal's structure and ground state.", "In r²SCAN+rVV10, a gap as narrow as this crystal's is often half the real one, or less."], "on_the_method": {"known_error": "These bands' gap is far from HSE06's, which our tests don't cover, and a light band's mass can then be off by a factor of two or more."}}, "run_times": {"this_property": ["r²SCAN+rVV10 single point with band energies, 2 runs (6 atoms, 200 k-points): 9 s (bands at 1 k-point) and 15 s (bands at 124 k-points) on 4 vCPUs (AMD EPYC).", "r²SCAN+rVV10 single point with band energies, 4 runs (6 atoms, 200 k-points): from 8 s (bands at 292 k-points) to 11 s (bands at 320 k-points) on 16 vCPUs (AMD EPYC), summing to 37 s.", "BoltzTraP2, band interpolation and Boltzmann transport (6 atoms, 3 bands, 644 irreducible k-points): 8 s on 4 vCPUs (AMD EPYC).", "Together these used 12 vCPU-minutes."]}}